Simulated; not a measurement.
{"formula": "Ca4BiAsI2", "space_group": "P2/m", "property": "electric field gradients and quadrupole couplings", "method": {"name": "r²SCAN+rVV10", "program": "dft", "known_error": "In our tests on 74 crystals, 83 quadrupole couplings of various elements lay typically 10% from the measured ones, and within 25% four times in five, though small ones can be far off."}, "notes": ["The gradients are for atoms at rest. Vzz is the tensor's principal value of largest size. A coupling is the size of eQVzz/h, for the isotope's tabulated quadrupole moment Q (Stone, IAEA, INDC(NDS)-0833, 2021, and for Bi arXiv:2503.19488). A site's number counts its element's sites in the structure's order. The gradients are calculated with harder PAW data than usual, which can change the gradients at elements other than Bi by about a tenth.", "Spin–orbit coupling is left out, which can move the gradients at and beside Bi and I. In our tests it moved some heavy elements' by next to nothing, and Bi's in Bi₂Se₃ by over half.", "The remaining notes are on the crystal's structure and ground state.", "The ground state's two gaps alone don't show whether spin–orbit coupling has inverted the bands.", "Without spin–orbit coupling, the gap in r²SCAN+rVV10 of a compound of Pb, Bi or Po can be far wider than the real one, as it is in PbTe and Bi₂Te₃.", "With spin–orbit coupling a gap in r²SCAN+rVV10 is usually too narrow, unless the bands are inverted, so it needn't be nearer the real one than the gap without."], "caution": "Some of these results are doubtful; see the notes after them.", "values": {"sites": {"Ca1": {"Vzz_1e21_V_per_m2": 1.6, "asymmetry": 0.23, "isotope": "43Ca", "quadrupole_coupling_size_MHz": 1.58, "highest_NQR_line_MHz": 0.336}, "Ca2": {"Vzz_1e21_V_per_m2": 1.59, "asymmetry": 0.24, "isotope": "43Ca", "quadrupole_coupling_size_MHz": 1.56, "highest_NQR_line_MHz": 0.333}, "Bi": {"Vzz_1e21_V_per_m2": 10.4, "asymmetry": 0.86, "Vzz_axis": "at 55° to its shortest bond (to Ca)", "isotope": "209Bi", "quadrupole_coupling_size_MHz": 106, "highest_NQR_line_MHz": 16.5}, "As": {"Vzz_1e21_V_per_m2": 3.38, "asymmetry": 0.84, "isotope": "75As", "quadrupole_coupling_size_MHz": 25.5, "highest_NQR_line_MHz": 14.1}, "I1": {"Vzz_1e21_V_per_m2": 5.0, "asymmetry": 0.69, "isotope": "127I", "quadrupole_coupling_size_MHz": 83.2, "highest_NQR_line_MHz": 23.2}, "I2": {"Vzz_1e21_V_per_m2": -3.75, "asymmetry": 0.24, "isotope": "127I", "quadrupole_coupling_size_MHz": 62.3, "highest_NQR_line_MHz": 18.5}}}, "structure": {"cell": {"a": 7.826, "b": 4.499, "c": 7.891, "beta": 109.33}, "sites": [["Ca", "2m", 0.2786, 0, 0.8002], ["Ca", "2n", 0.2498, 0.5, 0.2049], ["Bi", "1a", 0, 0, 0], ["As", "1e", 0.5, 0.5, 0], ["I", "1f", 0, 0.5, 0.5], ["I", "1g", 0.5, 0, 0.5]], "relaxed_in": "r²SCAN+rVV10", "starting_structure": "a calculated one from the Alexandria database"}, "ground_state": {"method": "r²SCAN+rVV10", "program": "dft", "energy_above_hull_meV_per_atom": 32, "magnetic_order": "none"}, "notes_on_the_results": {"notes": ["By Löwdin's projections, Bi's p orbital along the axis of Vzz holds 1.47 electrons, and the two across it 1.43 each on average. These counts move charge from anions to cations, so they compare only between sites with like neighbours, and to about 0.03 electron. In our tests an imbalance of under 0.2 electron followed the gradient poorly.", "Where the asymmetry is near 1, Vzz's sign and axis say little."]}, "run_times": {"this_property": ["r²SCAN+rVV10 single point with electric field gradients (8 atoms, 144 k-points, 800 eV cutoff): 77 s on 4 vCPUs (Intel Xeon).", "r²SCAN+rVV10 single point (8 atoms, 144 k-points): 40 s on 4 vCPUs (Intel Xeon).", "Together these used 7.8 vCPU-minutes."]}}